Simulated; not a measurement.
{"formula": "Sc2Ni8P", "space_group": "Amm2", "property": "magnetic ground state among collinear orders", "method": {"name": "r²SCAN", "program": "dft", "known_error": "On metals of V to Ni other than oxides and halides in our tests, it told rightly whether a magnet has a net moment or is an antiferromagnet in 82 of 96, made strong magnets' net moments 14% too large on average, and gave moments to 13 of 22 that have no magnetic order. Its competing phases and elements may have used any of our builds. Put on one zero, their energies agreed within 0.13 meV per atom in nine of ten, but about one magnetic run in fifty ended in another state."}, "notes": ["The moments are spins alone, and a site's is that within a sphere whose radius is about 0.4 of its atom's shortest bond.", "A label such as Ni1 counts that element's sites, in the structure's order.", "Moments that are too large can reverse the polarisation's sign, as they do in iron.", "In our tests r²SCAN made most magnetic metals' net moments too large, a few by over half. A weak moment can be several times too large, and even a large one may not be real."], "caution": "Some of these results are doubtful; see the notes after them.", "values": {"magnetic_order": "ferromagnetic", "kind_of_order_is_decided_in_this_method": false, "net_moment_μB_per_formula_unit": 1.16, "magnetisation_T": 0.097, "site_moments_μB": {"Sc": -0.04, "Ni1": 0.06, "Ni3": 0.26, "Ni4": 0.15, "Ni5": 0.31}, "spin_polarisation_at_fermi_level_percent": -17, "list_of_orders": [{"order": "spins opposed in all of the Ni4–Ni4 pairs at 3.57 Å", "energy_meV_per_magnetic_atom": -0.6}, {"order": "parallel spins (0.3 μB on only 2/3 of the Ni)", "energy_meV_per_magnetic_atom": 0}, {"order": "no moments", "energy_meV_per_magnetic_atom": 1.6}]}, "structure": {"cell": {"a": 3.812, "b": 15.434, "c": 4.752}, "sites": [["Sc", "4d", 0, 0.1208, 0], ["Ni", "2a", 0, 0, 0.4984], ["Ni", "2b", 0.5, 0, 0.8198], ["Ni", "4d", 0, 0.2059, 0.5046], ["Ni", "4e", 0.5, 0.1156, 0.4984], ["Ni", "4e", 0.5, 0.2474, 0.761], ["P", "2b", 0.5, 0, 0.2532]], "relaxed_in": "r²SCAN", "starting_structure": "a calculated one, made by putting other elements into a structure from the Materials Project or the Crystallography Open Database and relaxing it with the learned potential PET-OMat"}, "ground_state": {"method": "r²SCAN", "program": "dft", "energy_above_hull_meV_per_atom": 36}, "notes_on_the_results": {"notes": ["By their coarse meshes of k-points, the list's energies can be several meV off.", "The polarisation is averaged over about 0.1 eV, and is negative since it favours the minority spin.", "The magnetic order is undecided, since the lowest states are too close to rank with confidence. One of them has opposed spins and no net moment, and the values are for another. DFT often gives a metal weak moments that the real one lacks, so this one's may not be real.", "This is the lowest state found from 21 collinear starts. The list's distances and energies, per magnetic atom, are from rougher runs with fewer k-points, on the structure relaxed from parallel spins. With the two compared states relaxed and with the full k-points, the best other state lies 0.4 meV per magnetic atom higher. The atoms that count as magnetic here are half of the Ni."]}}